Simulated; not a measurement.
{"formula": "SrMoO4", "space_group": "I4_1/a", "property": "point defect", "of": {"defect": "Nb on Mo's site"}, "method": {"name": "HSE06 supercell at one k-point, with the atoms held where r²SCAN left them after a search in PBEsol, and corrected for its size", "program": "VASP 6.6.1, with our DFT code for the band gap and the permittivities, and pydefect 0.10.1 for the correction", "known_error": "Only two deep acceptors' levels were checked, which were 0.06 and 0.13 eV deeper than measured; it binds localised holes less deeply than our study in r²SCAN, by up to 2 eV in the widest gaps."}, "notes": ["Charges from +3 to −1 were calculated, in a supercell of 60 atoms whose images lie 10.4 Å apart. There, at one mean-value k-point, away from Γ, VASP relaxed 16 defect structures with PBEsol, and then, with r²SCAN, the best at each charge that the defect held. A relaxation stops, often at its first step in the second functional, once it is predicted to gain under 4 meV more in the first or 8 meV in the second, and that gain is counted. One that runs out of steps may have up to 50 meV left. The size correction (after Kumagai and Oba) uses a static permittivity of 7.9 to 9.9 by axis.", "Where Nb has a partly filled d or f shell, its levels are less sure, since its structures and spins are r²SCAN's, and a hybrid too can misplace such a shell.", "This Nb has no valence electron left to give once the defect's charge is −1, so at +1 the further holes are on the host's atoms, some of which may have formed a new bond. Only the nearest neighbours are listed, so longer bonds may be left out.", "In such a compound of Mo, HSE06's gap may be too wide as well as too narrow, and the levels' depths err with it.", "The remaining notes are on the crystal's structure and ground state.", "In a wide-gap oxide of Ti, V, Nb, Ta, Mo or W, the gap in r²SCAN is typically 0 to 15% below the measured edge of absorption, by our tests."], "caution": "Some of these results are doubtful; see the notes after them.", "structure": {"origin_choice": 2, "cell": {"a": 5.411, "c": 11.984}, "sites": [["Sr", "4a", 0, 0.25, 0.125], ["Mo", "4b", 0, 0.25, 0.625], ["O", "16f", 0.1379, 0.0137, 0.7065]], "relaxed_in": "r²SCAN", "starting_structure": "a measured one from the Crystallography Open Database"}, "values": {"host_band_gap_eV": 5.25, "stable_charges": [1, -1], "further_charges_may_be_stable": true, "transition_levels": [{"charges": "+1/-1", "above_valence_band_eV": 1.5, "below_conduction_band_eV": 3.74}]}, "ground_state": {"method": "r²SCAN", "program": "our DFT code", "energy_above_hull_meV_per_atom": 0, "magnetic_order": "none"}, "notes_on_the_results": {"notes": ["VASP then ran HSE06 on five of the defect's structures and on the perfect cell, with the atoms held. Those are the states that were stable in r²SCAN or might become so, and the hybrid hasn't tested any other charge. The valence-band top is the perfect cell's highest level, moved by r²SCAN's step from its k-point to the true top, and the gap of 5.2 eV is HSE06's by our DFT code.", "A charge of +2 isn't counted, since in r²SCAN the last carrier at +2 lies on the host, and is repelled by the defect.", "As the Fermi level rises through the gap, the defect's charge seems to go from +2 to +1, then −1. (+2/+1) isn't settled, and came out 0.52 eV above the valence-band top and 4.72 eV below the conduction-band bottom. (+1/−1) lies 1.50 eV above the valence-band top and 3.74 eV below the conduction-band bottom. It takes more than one electron at once (negative U), and there the charge 0 lies 0.18 eV higher.", "Counting from the valence-band top, the study from r²SCAN's energies, in the same gap, has (+2/+1) at 0.60 eV; (+1/0) unsettled at 0.99 eV; (0/−1) at 1.73 eV. That study's energy at a charge of 0 isn't plain r²SCAN's, whose self-interaction tends to spread a carrier. The trapped hole's energy is taken from its orbital, as calculated in the same structure without that carrier. Not all of that study's levels are settled.", "At a charge of −1, it has 4 O at 1.88 Å, where Mo had 4 O at 1.77 Å. At a charge of +1, it has 5 O at 1.83 to 2.22 Å, where Mo had 4 O at 1.77 Å, and lies 0.6 Å off the site, and one O atom has moved 1.0 Å off its site. At a charge of +2, with one unpaired electron and 85% of the atoms' spin on two O, it has 4 O at 1.80 to 2.12 Å, where Mo had 4 O at 1.77 Å, and lies 0.6 Å off the site, and one O atom has moved 1.3 Å off its site.", "At a charge of +2, HSE06 leaves a force of 1.6 eV/Å, net of any in the perfect cell, on an atom, so that state might gain up to some tenths of an eV by relaxing. With self-interaction taken out, the study in r²SCAN traps a hole 1.73 eV from the valence-band top, at a charge of 0. Methods can differ by half an eV or more on such a carrier, even on one structure.", "The remaining notes are on the crystal's structure and ground state.", "Learned potentials relaxed some other structures of this formula and put them higher, and DFT didn't calculate them, so one may still be lower."]}, "run_times": {"this_property": ["Our DFT code, r²SCAN single point (12 atoms, 75 k-points): 3 s on 4 vCPUs (AMD EPYC).", "Our DFT code, HSE06 single point with band energies (12 atoms, 32 k-points, bands at 1 k-point): 15 s on 16 vCPUs (AMD EPYC).", "Our DFT code, r²SCAN single point with band energies (12 atoms, 128 k-points, bands at 4 k-points): 11 s on 4 vCPUs (AMD EPYC).", "Our DFT code, r²SCAN DFPT Γ-point phonons, permittivity and Born charges with their ground state (12 atoms, 75 k-points, 75-point k-mesh for the density and further k-points of its own for the field's response): 11 s on 16 vCPUs (AMD EPYC).", "pydefect, finite-size charge corrections, 25 runs: 2 s each on 4 vCPUs, summing to 50 s.", "Its runs, timed or not, include those on the perfect crystal, and the semilocal search for the defect's structures."]}}